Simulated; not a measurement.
{"formula": "Rb2Cd3SiAs4", "space_group": "Cm", "property": "band gap", "method": {"name": "HSE06, without phonons or spin–orbit coupling", "program": "dft", "known_error": "In our tests HSE06 closed several narrow gaps, of up to 0.3 eV, and an optical one of 0.75 eV. A zero can also be false where the real crystal has a lower symmetry."}, "caution": "The crystal's structure or ground state is in some doubt; see the notes after the results.", "values": {"band_gap_eV": 0.0}, "structure": {"cell": {"a": 18.304, "b": 4.344, "c": 7.578, "beta": 114.1}, "sites": [["Rb", "2a", 0, 0, 0], ["Rb", "2a", 0.4984, 0, 0.5223], ["Cd", "2a", 0.1795, 0, 0.5102], ["Cd", "2a", 0.68, 0, 0.0461], ["Cd", "2a", 0.7972, 0, 0.4867], ["Si", "2a", 0.3045, 0, 0.9676], ["As", "2a", 0.1617, 0, 0.8389], ["As", "2a", 0.3552, 0, 0.7216], ["As", "2a", 0.6267, 0, 0.312], ["As", "2a", 0.8526, 0, 0.1752]], "relaxed_in": "r²SCAN+rVV10", "starting_structure": "a calculated one, made by putting other elements into a structure from the Materials Project or the Crystallography Open Database and relaxing it with the learned potential PET-OMat"}, "ground_state": {"method": "r²SCAN+rVV10", "program": "dft", "energy_above_hull_meV_per_atom": 69, "band_gap_eV": 0.0, "magnetic_order": "none"}, "notes_on_the_results": {"notes": ["The valence and conduction bands overlap, by at least 0.05 eV.", "The remaining notes are on the crystal's structure and ground state.", "The ground state's bands, in r²SCAN+rVV10, touch or overlap only slightly, and that functional can close a real gap."]}, "run_times": {"this_property": ["HSE06 single point with band energies (10 atoms, 72 k-points, bands at 13 k-points): 81 s on 16 vCPUs (Intel Xeon)."]}}